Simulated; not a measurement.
{"formula": "Y2HfO5", "space_group": "C2/c", "property": "relaxed structure and formation energy", "method": {"name": "r²SCAN", "program": "dft", "known_error": "On oxides and halides in our tests, it missed measured formation enthalpies by 0.07 eV per atom and volumes by 1% on average. Its competing phases and elements may have used any of our builds. Put on one zero, their energies agreed within 0.13 meV per atom in nine of ten, but about one magnetic run in fifty ended in another state."}, "notes": ["A learned potential took the relaxation's first steps, and DFT finished it. No distortion of lower symmetry was looked for, except any that an order of spins or orbitals brings, so the crystal may be unstable against one.", "The values with spin–orbit coupling rest on a further run, with no atom moved. All the others leave it out.", "The hull is built from a list of measured and predicted phases of these elements, in the same method. Most of those were relaxed by a learned potential and then loosely by DFT, which in a few left the potential's cell as it was.", "In our tests the cohesive energies of 22 transition metals missed by 0.4 eV per atom on average, and a compound carries its elements' errors in proportion.", "A label such as O1 counts that element's sites, in the structure's order.", "The formation energy is relative to hcp Y (ferromagnetic in r²SCAN, unlike the real metal; the moments lower that metal by about 40 meV per Y atom), hcp Hf and O₂ molecules.", "The relaxed crystal is itself among the listed phases, one from the Materials Project.", "The gap in r²SCAN is typically 20 to 30% too narrow, by our tests."], "values": {"formation_energy_eV_per_atom": -3.809, "energy_above_hull_meV_per_atom": 65, "cohesive_energy_eV_per_atom": 7.41, "band_gap_eV": 5.16, "gap_is_direct": false, "least_direct_gap_eV": 5.32, "density_g_per_cm3": 6.42, "volume_Å3_per_atom": 14.11, "magnetic_order": "none", "formation_energy_with_spin_orbit_eV_per_atom": -3.808, "band_gap_with_spin_orbit_eV": 5.15, "least_direct_gap_with_spin_orbit_eV": 5.32, "dimensions_of_bonding": 3, "is_polar": false, "nearest_neighbours_Å": {"Hf–O": 2.08, "Y–O": 2.17}, "neighbours": {"Y": "6 O at 2.17 to 2.58 Å [YO₆ octahedron, uneven bonds, angles 71 to 120°; 1 more O at 3.42 Å]", "Hf": "6 O (4 at 2.08 and 2 at 2.14 Å) [HfO₆ octahedron, angles 84 to 96°]", "O1": "2 Hf at 2.14 Å (126° apart) and 2 Y at 2.39 Å", "O2": "1 Hf at 2.08 Å and 3 Y (1 at 2.23, 1 at 2.26 and 1 at 2.58 Å)", "O3": "1 Hf at 2.08 Å and 2 Y at 2.17 and 2.19 Å"}, "shortest_distances_of_other_pairs_Å": {"Y–Y": 3.28, "Y–Hf": 3.35, "Hf–Hf": 3.82}, "lowest_mixture_of_other_formulas": [{"formula": "Y4Hf3O12", "space_group": "P-1", "share_of_atoms": 0.792, "formation_energy_eV_per_atom": -3.875, "structure_is_from": "our own calculations"}, {"formula": "Y2O3", "space_group": "Ia-3", "share_of_atoms": 0.208, "formation_energy_eV_per_atom": -3.871, "structure_is_from": "the Materials Project"}], "energy_above_that_mixture_meV_per_atom": 65}, "structure": {"cell": {"a": 11.781, "b": 5.483, "c": 7.63, "beta": 113.63}, "sites": [["Y", "8f", 0.1397, 0.4939, 0.2527], ["Hf", "4a", 0, 0, 0], ["O", "4e", 0, 0.1773, 0.25], ["O", "8f", 0.0747, 0.3261, 0.9573], ["O", "8f", 0.174, 0.1541, 0.6461]], "relaxed_in": "r²SCAN", "before_relaxation": {"source": "a calculated one from the Materials Project", "space_group": "C2/c", "cell": {"a": 11.81, "b": 5.527, "c": 7.697, "beta": 113.1}, "sites": [["Y", "8f", 0.1391, 0.4957, 0.2485], ["Hf", "4a", 0, 0, 0], ["O", "4e", 0, 0.1755, 0.25], ["O", "8f", 0.0742, 0.3252, 0.9558], ["O", "8f", 0.1738, 0.1508, 0.6452]]}}, "notes_on_the_results": {"notes": ["Through its 6 O, Y shares a face with 1 Y, edges with 1 Y and 2 Hf, and corners with 4 Y (Y–O–Y 116 to 120°) and 3 Hf. Through its 6 O, Hf shares edges with 4 Y, and corners with 6 Y and 2 Hf (Hf–O–Hf 126°).", "Another structure of this formula, one from the Materials Project in space group Pnma, lies 33 meV per atom below the crystal. That structure has a formation energy of −3.842 eV per atom and 13.7 Å³ per atom, and is listed with 32 atoms in its primitive cell. On its own mesh of k-points, that structure's gap is 4.3 eV in r²SCAN.", "No moments survive from a start with parallel spins.", "The band gap is indirect, from the zone-boundary point k = (1, 0, 0) to the zone-boundary point k = (0.5, 0.5, 0). The least direct gap lies at a point near k = (0, 0.4, 0). Here k is in the reciprocal axes of the conventional cell."]}, "run_times": {"relaxation_and_ground_state": ["The learned potential PET-MAD, first guess at the structure, which DFT may not use (16 atoms): 10 s on 4 vCPUs (AMD EPYC).", "r²SCAN single point, 2 runs (16 atoms): 10 s (30 k-points) and 21 s (45 k-points, spin-polarised) on 4 vCPUs (AMD EPYC).", "r²SCAN single point (16 atoms, 200 k-points): 13 s on 16 vCPUs (AMD EPYC).", "r²SCAN relaxation (16 atoms, 45 k-points, 6 steps): 7 s on 16 vCPUs (AMD EPYC).", "r²SCAN single point with band energies (16 atoms, 45 k-points, bands at 93 k-points): 12 s on 16 vCPUs (AMD EPYC).", "r²SCAN single point with band energies (16 atoms, 45 k-points, bands at 43 k-points): 18 s on 4 vCPUs (AMD EPYC).", "r²SCAN+SOC single point with band energies (16 atoms, 30 k-points, bands at 13 k-points): 12 s on 16 vCPUs (AMD EPYC).", "Together these used 16 vCPU-minutes."]}}